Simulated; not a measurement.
{"fragment": "CH2CH(O)CCH", "formula": "C4H4O", "face": "Rh(100)", "about": "Part of a network of reactions for the thermal atomic layer deposition of Rh on itself. The slab was cut from the crystal at rev-vdW-DF2's lattice (a = 3.811 Å), and is 7.6 Å thick, with its lowest 60% of atoms held. In rev-vdW-DF2 its surface energy is 14% above that of the lowest face that was tried, (111). In rev-vdW-DF2's tests of this slab with Cl, CO and an adatom, a finer k-mesh than the energies' moved an energy of adsorption by up to 0.01 eV (0.6%), a wider cell (where the site was the same) by 0.007 eV (0.4%), and more held layers by 0.02 eV (1.1%), where the percentages are of those energies' mean size.", "method": "Plane-wave PAW DFT. rev-vdW-DF2 made the structures and vibrations, from starts that learned potentials proposed, and r²SCAN+rVV10, optB88-vdW and RPBE are single points on those structures. optB88-vdW is close kin to rev-vdW-DF2, so their agreement shows little, and RPBE has no dispersion, so it binds large fragments too weakly. A star marks what is adsorbed. Each fragment is alone in its cell on a clean face, where a film that grows is crowded and rough. Energies are electronic, with no zero-point energy unless they say so. The slab is Rh80, with its lowest 48 atoms held, in a cell of 1.16 nm² by 25 Å, with a dipole correction. Its k-mesh is 2×2 shifted for structures and 3×3 for energies, which are extrapolated from a Gaussian smearing of 0.2 eV. Each energy had a search for lower electronic states. rev-vdW-DF2's also tested for a magnet, and the other methods have spin only where it found one. Free molecules and solids were relaxed in rev-vdW-DF2 too, in cells and meshes of their own, and each method has one cutoff for them and the slab. Atoms count as bonded within 1.22 times the sum of their covalent radii plus 0.1 Å, and hollows of different stacking aren't told apart. Wavenumbers are with the slab held still, so by the reduced mass the stretch of a bond to one of its atoms is too low, by up to about half where that atom is much the lighter.", "search": "The learned potential PET-MAD relaxed 112 starts, which were made by docking it at random sites. It then tried 96 changes to the lowest. Another learned potential relaxed 144 more starts. DFT relaxed 3 of the proposed structures.", "known_errors": ["Against 9 binding energies of H, O and small molecules on Ru, Rh and Ir, derived from measurements, the mean absolute error was 0.33 eV (29% of the mean size) in rev-vdW-DF2, 0.49 (43%) in r²SCAN+rVV10, 0.33 (29%) in optB88-vdW and 0.29 (25%) in RPBE. In rev-vdW-DF2, all of them were too strong. RPBE's error is mostly that of NH₃ and two alkanes, which it binds too weakly or not at all. In rev-vdW-DF2, 7 differences between them of over 0.2 eV (0.61 on average) were 25% off, and 100% had the right sign. So rev-vdW-DF2 missed our pass mark (0.2 eV and 25%, with differences under 50% off and 85% right in sign). Trends between faces are barely tested. No measured case had a halogen, a precursor or a large ligand, or was on Mo or a compound.", "A random 75 early fragments were searched again, about three times as hard and from another seed. In rev-vdW-DF2 that found a state over 0.1 eV lower (3% of a mean formation energy) in 6 of them, by at most 0.8 eV. The larger ones among them had had about 50 to 65 starts on PET-MAD, where later ones have 112."], "first_starts_that_became_something_else_on_PET-MAD": {"CH2C(O)CCH* + H*": 13, "cyclo[CH(CCH)CH2O]*": 7, "CHCCH2CHO*": 3, "CHCCHO* + CH2*": 1, "others": 5}, "formation_energy_eV": {"reaction": "4 CH4(g) + H2O(g) → CH2CH(O)CCH* + 7 H2(g)", "rev-vdW-DF2": 3.92, "r²SCAN+rVV10": 4.18, "optB88-vdW": 3.96, "RPBE": 5.92, "range": "2.00 eV, 44% of their mean size (0.26 eV without RPBE)", "signs": "agree"}, "in_rev-vdW-DF2": {"bonded": "C to 2 Rh (×2); C to 1 Rh; O to 2 Rh", "bonds_to_the_slab_Å": {"C1–Rh(s)": [2.1, 2.13], "C3–Rh(s)": [1.99, 2.06], "C6–Rh(s)": [2.13], "O9–Rh(s)": [2.08, 2.09]}, "own_bonds_Å": {"C1–H2": 1.1, "C1–C3": 1.42, "C3–C4": 1.53, "C4–H5": 1.11, "C4–C6": 1.52, "C6–H7": 1.1, "C6–H8": 1.1, "C4–O9": 1.46}, "bader_charge_e": -0.85, "bader_charges_e": {"C1": -0.22, "H2": 0.07, "C3": -0.23, "C4": 0.46, "H5": 0.04, "C6": -0.14, "H7": 0.03, "H8": 0.02, "O9": -0.88}, "work_function_eV": {"clean": 5.37, "with_it": 4.91}, "d_band_centre_of_the_bonded_atoms_when_clean_eV": -1.69, "largest_move_of_a_slab_atom_Å": 0.14, "wavenumbers_cm-1": "137 213 279 289 353 393 418 421 540 549 570 648 706 801 846 962 1014 1050 1070 1191 1203 1248 1370 2860 2920 2949 2986", "poses_and_their_eV_above_it_on_the_structures_mesh": [["C to 2 Rh (×2); C to 1 Rh; O to 2 Rh", 0.0], ["C to 2 Rh (×3); H to 1 Rh; O to 2 Rh", 0.1], ["C to 2 Rh (×2); C to 1 Rh; O to 2 Rh", 0.16]], "structure_Å": "C1 0.00 0.00 1.51; H2 0.50 0.05 2.50; C3 -1.41 -0.07 1.39; C4 -2.68 0.14 2.22; H5 -2.47 0.35 3.29; C6 -3.72 -0.96 2.06; H7 -4.65 -0.67 2.59; H8 -3.35 -1.91 2.47; O9 -3.19 1.39 1.64; Rh(s) 0.86 -1.30 0.10; Rh(s) 0.86 1.34 0.10; Rh(s) -1.80 -1.40 -0.03; Rh(s) -1.80 1.48 0.10; Rh(s) -4.47 -1.32 0.10; Rh(s) -4.59 1.38 0.09"}, "run_times": ["a search for a fragment's poses with the learned potential PET-MAD (89 atoms): 575 s on 16 vCPUs (AMD EPYC).", "relaxations with a learned potential, and not DFT (89 atoms): 25 s on one shared H100.", "rev-vdW-DF2 relaxation of a slab, 4 runs (80 to 89 atoms): 67 to 232 s each on 16 vCPUs (AMD EPYC, Intel Xeon).", "rev-vdW-DF2 single point on a slab, with a search for lower electronic states, 3 runs (80 to 89 atoms): 36 to 929 s each on 16 vCPUs (AMD EPYC, Intel Xeon).", "r²SCAN+rVV10 single point on a slab, with a search for lower electronic states, 2 runs (80 to 89 atoms): 157 to 246 s each on 16 vCPUs (AMD EPYC).", "optB88-vdW single point on a slab, with a search for lower electronic states, 2 runs (80 to 89 atoms): 112 to 129 s each on 16 vCPUs (Intel Xeon).", "RPBE single point on a slab, with a search for lower electronic states, 2 runs (80 to 89 atoms): 62 to 153 s each on 16 vCPUs (AMD EPYC, Intel Xeon).", "rev-vdW-DF2 force constants of an adsorbate by finite differences in the DFT code, 2 runs (89 atoms): 704 to 983 s each on 16 vCPUs (AMD EPYC, Intel Xeon)."]}